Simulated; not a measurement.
{"formula": "La2Rh4Sn3Sb", "space_group": "P-4m2", "property": "electric field gradients and quadrupole couplings", "method": {"name": "r²SCAN", "program": "dft", "known_error": "In our tests on 74 crystals, 83 quadrupole couplings of various elements lay typically 10% from the measured ones, and within 25% four times in five, though small ones can be far off."}, "notes": ["The gradients are for atoms at rest. Vzz is the tensor's principal value of largest size. A coupling is the size of eQVzz/h, for the isotope's tabulated quadrupole moment Q (Stone, IAEA, INDC(NDS)-0833, 2021). A site's number counts its element's sites in the structure's order.", "Spin–orbit coupling is left out, which can move the gradients at and beside Sn and Sb. In our tests it moved some heavy elements' by next to nothing, and Bi's in Bi₂Se₃ by over half."], "caution": "Some of these results are doubtful; see the notes after them.", "values": {"sites": {"La": {"Vzz_1e21_V_per_m2": 3.2, "asymmetry": 0.7, "isotope": "139La", "quadrupole_coupling_size_MHz": 15.9, "highest_NQR_line_MHz": 3.23}, "Rh1": {"Vzz_1e21_V_per_m2": -1.07, "asymmetry": 0.0}, "Rh2": {"Vzz_1e21_V_per_m2": -0.66, "asymmetry": 0.0}, "Rh3": {"Vzz_1e21_V_per_m2": 2.69, "asymmetry": 0.95}, "Sn1": {"Vzz_1e21_V_per_m2": -13.9, "asymmetry": 0.0}, "Sn2": {"Vzz_1e21_V_per_m2": -5.98, "asymmetry": 0.05}, "Sb": {"Vzz_1e21_V_per_m2": -13.2, "asymmetry": 0.0, "Vzz_axis": "along c", "isotope": "121Sb", "quadrupole_coupling_size_MHz": 173, "highest_NQR_line_MHz": 51.9}}}, "structure": {"cell": {"a": 4.553, "c": 10.537}, "sites": [["La", "2g", 0, 0.5, 0.2496], ["Rh", "1a", 0, 0, 0], ["Rh", "1b", 0.5, 0.5, 0], ["Rh", "2g", 0, 0.5, 0.6251], ["Sn", "1c", 0.5, 0.5, 0.5], ["Sn", "2g", 0, 0.5, 0.8724], ["Sb", "1d", 0, 0, 0.5]], "relaxed_in": "r²SCAN", "starting_structure": "a calculated one from the Alexandria database"}, "ground_state": {"method": "r²SCAN", "program": "dft", "energy_above_hull_meV_per_atom": 22, "magnetic_order": "none"}, "notes_on_the_results": {"notes": ["By Löwdin's projections, Sb's p orbital along the axis of Vzz holds 1.23 electrons, and the two across it 1.06 each on average. These counts move charge from anions to cations, so they compare only between sites with like neighbours, and to about 0.03 electron. In our tests an imbalance of under 0.2 electron followed the gradient poorly.", "At La, Rh1, Rh2, Rh3, Sn1 and Sn2, a coarser mesh of k-points may change the gradient by up to a quarter, or by 0.04 × 10²¹ V/m² where it is small.", "Where the asymmetry is near 1, Vzz's sign and axis say little."]}, "run_times": {"this_property": ["r²SCAN single point with electric field gradients (10 atoms, 1,800 k-points): 34 s on 16 vCPUs (AMD EPYC).", "r²SCAN single point with electric field gradients (10 atoms, 800 k-points): 76 s on 4 vCPUs (Intel Xeon).", "r²SCAN single point (10 atoms, 384 k-points): 65 s on 4 vCPUs (Intel Xeon).", "Together these used 18 vCPU-minutes."]}}